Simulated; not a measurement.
{"formula": "Y2FePtC", "space_group": "P4/mmm", "property": "electric field gradients and quadrupole couplings", "method": {"name": "r²SCAN", "program": "dft", "known_error": "These runs use the DFT code's usual PAW data, as the ground state did."}, "notes": ["The gradients are for atoms at rest. Vzz is the tensor's principal value of largest size.", "Spin–orbit coupling is left out, which can move the gradients at and beside Pt. In our tests it moved some heavy elements' by next to nothing, and Bi's in Bi₂Se₃ by over half.", "We haven't compared a gradient at Pt with measurement, so the known error doesn't cover it.", "The gradients are those of the magnetic state, whose order, uneven filling of the orbitals or slight distortion can give a site a gradient or an asymmetry that the structure's symmetry forbids. Where it makes a site's atoms differ, the largest is given.", "The remaining notes are on the crystal's structure and ground state.", "r²SCAN puts the magnetic metals Cr, Fe and Co too low in energy beside many of their compounds, so one that has been made can seem unstable, most of all where that element is among its competing phases.", "r²SCAN can give a metal moments that are too large, or that the real one lacks, and can choose the wrong order."], "caution": "Some of these results are doubtful; see the notes after them.", "values": {"sites": {"Y": {"Vzz_1e21_V_per_m2": -15.9, "asymmetry": 0.04}, "Fe": {"Vzz_1e21_V_per_m2": -13.6, "asymmetry": 0.0}, "Pt": {"Vzz_1e21_V_per_m2": 12.2, "asymmetry": 0.0, "Vzz_axis": "along c"}, "C": {"Vzz_1e21_V_per_m2": -2.23, "asymmetry": 0.0}}}, "structure": {"cell": {"a": 4.935, "c": 3.685}, "sites": [["Y", "2e", 0, 0.5, 0.5], ["Fe", "1a", 0, 0, 0], ["Pt", "1c", 0.5, 0.5, 0], ["C", "1b", 0, 0, 0.5]], "relaxed_in": "r²SCAN", "starting_structure": "a calculated one from the Alexandria database"}, "ground_state": {"method": "r²SCAN", "program": "dft", "energy_above_hull_meV_per_atom": 62, "magnetic_order": "antiferromagnetic"}, "notes_on_the_results": {"notes": ["By Löwdin's projections in the DFT code, Pt's d orbitals hold 9.10 electrons, and dxy + dx²−y² − (dxz + dyz)/2 − dz² is +0.02, with z along the axis of Vzz. These counts move charge from anions to cations, so they compare only between sites with like neighbours, and to about 0.03 electron. A positive imbalance makes Vzz more positive, but uneven p orbitals, which aren't counted, often outweigh it.", "The gradient at Pt is what is left of large parts that cancel.", "At Y, Fe and C, a coarser mesh of k-points may change the gradient by up to a quarter, or by 0.04 × 10²¹ V/m² where it is small."]}, "run_times": {"this_property": ["r²SCAN single point with electric field gradients (10 atoms, 2,268 k-points, spin-polarised): 2.6 min on 16 vCPUs (Intel Xeon).", "r²SCAN single point with electric field gradients on a coarser k-mesh as a check (10 atoms, 972 k-points, spin-polarised): 3.7 min on 4 vCPUs (Intel Xeon).", "r²SCAN single point (10 atoms, 490 k-points, spin-polarised): 16 s on 16 vCPUs (AMD EPYC).", "Together these used 61 vCPU-minutes."]}}